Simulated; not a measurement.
{"title": "Ga (adatom) + Al (top layer) → Ga (top layer) + Al (adatom), on AlN(10-10), with its path", "sort": "an adatom's exchange into the top layer", "process": "epitaxy on AlN from the vapour, or its doping, pretreatment or contamination", "equation": "Ga (adatom) + Al (top layer) → Ga (top layer) + Al (adatom)", "surface": "AlN(10-10): the unreconstructed m-plane. It is clean. Before the step it holds one adatom, in the lowest place that was found outside the top layer. The displaced atom ends wherever the lowest path that was found leaves it, which needn't be its own lowest place.", "series": [{"series": "an adatom's exchange into the top layer, as the dopant changes (its sublattice: cation sites; crystal: AlN; face: (10-10); cover: none)", "what_changes": "the dopant", "here": "Ga"}, {"series": "an adatom's exchange into the top layer, as the crystal changes (dopant: Ga; its sublattice: cation sites; face: (10-10); cover: none)", "what_changes": "the crystal", "here": "AlN"}, {"series": "an adatom's exchange into the top layer, as the face changes (dopant: Ga; its sublattice: cation sites; crystal: AlN; cover: none)", "what_changes": "the face", "here": "(10-10)"}], "method": {"slab": "The slab has 6 atomic layers, and was built at the bulk's r²SCAN+rVV10 lattice constants. Its lowest two layers are held, as is the underside's ending of H. The top's reconstruction and cover were chosen, and weren't tested against others. For this record DFT relaxed all but the 48 held atoms of the slab's 113 (Al₄₈GaN₄₈H₁₆), in a periodic cell of 12.42 by 9.95 Å at 90° (1.23 nm²) that is 22.5 Å high.", "dft": "Plane-wave PAW DFT in our DFT code, with a cutoff of 510 eV (around which the plane waves fade out), a 2×2 mesh of k-points shifted from Γ by 0.5 and 0.5 of a step, Gaussian smearing of 0.02 eV and a dipole correction. Structures were converged on r²SCAN+rVV10's own forces, to 0.03 eV/Å unless a doubt says otherwise, by our optimiser, in which a learned potential only chooses the next point. Each energy is then a single point with a search for lower electronic states, magnetic ones included. The values in HSE06-D3(BJ), rev-vdW-DF2, RPBE and ωB97M-V are such single points on r²SCAN+rVV10's structures, and not those methods' own minima or saddles. RPBE has no dispersion term, so can put a state that dispersion binds, as it does a large adsorbed molecule, far too high. The values on a finer k-mesh are single points on the same structures. VASP 6.6.1 repeated r²SCAN+rVV10's single points, with its own PAW datasets and a cutoff of 600 eV.", "search": "Paths were searched with the potential PET-MAD (PET-MAD-S 1.6, learned from r²SCAN without spin), with D3(BJ) added. It relaxed 30 chains of images to 6 given ends, and found 30 paths, repeats included. 5 of the lowest paths were then tried in DFT. The record gives one that runs downhill from the gas if there is one, and otherwise the lowest, preferring those without side reactions. Each saddle has a negative curvature in DFT, and was followed down on both sides. A lower path, or another reaction altogether, may exist.", "zero_point_terms": "They are harmonic, from the vibrations of 6 atoms at and around the reacting bonds, with all the others held. Each is for r²SCAN+rVV10's own states, and needn't suit a method whose value is between others."}, "known_errors": ["This sort of step hasn't been checked against measurements. Where 17 of our saddles' energies from the gas were set against experiments, mostly for small molecules on silicon and metals, r²SCAN+rVV10 was off by 0.38 eV on average (70% of their mean size), and too low in 16. On the same structures the error was 0.30 eV (55%) in rev-vdW-DF2, 0.28 eV (51%) in RPBE.", "In 94 random steps of this kind, a second search with two to four times the tries found a path more than 0.1 eV lower, or one with no barrier, in 6, where barriers averaged 1.0 eV. Six slower ones hadn't ended, and neither search can find a mechanism that wasn't among its routes.", "On our structures, mostly of non-metals, VASP's single points repeated 133 of r²SCAN+rVV10's barriers to 0.008 eV on average (1% of their mean size), and 159 reaction energies to 0.012 eV (1%). A finer k-mesh moved such values by under 0.01 eV on average (under 1%), and by 0.17 eV at most.", "Energies are electronic ones, extrapolated to no smearing, with no zero-point, thermal or entropy terms and no spin–orbit coupling. They hold for this slab and coverage, and the slab's size wasn't varied for this case."], "reacting_bonds": {"site_and_mechanism": "the Ga adatom takes a top Al atom's place, and pushes it out onto the surface"}, "outcome": "Three saddles were found on the path.", "values": [{"quantity": "barrier", "definition": "The energy of saddle 1 less that of the surface before the step. It's the path's largest rise from a minimum to a later saddle.", "eV": {"r²SCAN+rVV10": 2.41, "HSE06-D3(BJ)": 2.52, "rev-vdW-DF2": 2.42, "RPBE": 2.44, "ωB97M-V": 2.72, "r²SCAN+rVV10 on a finer k-mesh": 2.41, "r²SCAN+rVV10 in VASP": 2.42}, "agreement": "The slab's 4 methods with dispersion span 0.31 eV, or 13% of r²SCAN+rVV10's value.", "zero_point_term_to_add_eV": {"r²SCAN+rVV10": -0.03}}, {"quantity": "reverse barrier", "definition": "The energy of saddle 1 less that of the path's end. It's the largest such rise on the way back from the path's end.", "eV": {"r²SCAN+rVV10": 0.71, "HSE06-D3(BJ)": 0.74, "rev-vdW-DF2": 0.67, "RPBE": 0.68, "ωB97M-V": 0.84, "r²SCAN+rVV10 on a finer k-mesh": 0.71, "r²SCAN+rVV10 in VASP": 0.69}, "agreement": "The slab's 4 methods with dispersion span 0.17 eV, or 24% of r²SCAN+rVV10's value.", "zero_point_term_to_add_eV": {"r²SCAN+rVV10": -0.02}}, {"quantity": "reaction energy", "definition": "The energy of the path's end less that of the surface before the step. It's negative where the step releases energy. The product is the minimum in which this path ends, and may not be the lowest.", "eV": {"r²SCAN+rVV10": 1.7, "HSE06-D3(BJ)": 1.79, "rev-vdW-DF2": 1.75, "RPBE": 1.76, "ωB97M-V": 1.88, "r²SCAN+rVV10 on a finer k-mesh": 1.7, "r²SCAN+rVV10 in VASP": 1.73}, "agreement": "The slab's 4 methods with dispersion agree on the sign, and span 0.18 eV, or 11% of r²SCAN+rVV10's value. RPBE, without dispersion, has the same sign as r²SCAN+rVV10.", "zero_point_term_to_add_eV": {"r²SCAN+rVV10": -0.01}}, {"quantity": "reaction energy to the lowest product found", "definition": "The same equation's energy, to the lowest product of a separate search over sites and conformers, which a learned potential proposed and DFT relaxed. No path to that product was calculated. This case's series take this value. In it Al3 is bonded to N15, Ga113, Al19 and Al20; Ga113 is bonded to N7, N23, N24 and Al3.", "eV": {"r²SCAN+rVV10": 1.51, "HSE06-D3(BJ)": 1.55, "rev-vdW-DF2": 1.53, "RPBE": 1.58, "ωB97M-V": 1.56, "r²SCAN+rVV10 on a finer k-mesh": 1.51, "r²SCAN+rVV10 in VASP": 1.55}, "agreement": "The slab's 4 methods with dispersion agree on the sign, and span 0.05 eV, or 3% of r²SCAN+rVV10's value. RPBE, without dispersion, has the same sign as r²SCAN+rVV10."}], "rate_constants": {"about": "log₁₀ of rates in s⁻¹ over one saddle at one site, by harmonic transition-state theory. Each takes its method's energies, and r²SCAN+rVV10's quantum vibrations of the atoms that the zero-point terms cover, with those under 50 cm⁻¹ raised to that. The spread is that of the methods with dispersion. It isn't the whole error, since tunnelling, other paths, anharmonic motion and the other atoms' entropy are left out. None is given where a barrier is too low for the theory, or from a molecule that the method binds by under 3kT. They haven't been checked against measurements, and aren't rates of growth or etching.", "tables": [{"of": "From the surface before the step over saddle 1.", "rates": [{"celsius": 1100, "log10_per_second": {"r²SCAN+rVV10": 3.7, "HSE06-D3(BJ)": 3.2, "rev-vdW-DF2": 3.6, "RPBE": 3.6, "ωB97M-V": 2.5}, "spread_in_decades": 1.2}, {"celsius": 1350, "log10_per_second": {"r²SCAN+rVV10": 5.0, "HSE06-D3(BJ)": 4.7, "rev-vdW-DF2": 5.0, "RPBE": 4.9, "ωB97M-V": 4.0}, "spread_in_decades": 1.0}, {"celsius": 1600, "log10_per_second": {"r²SCAN+rVV10": 6.0, "HSE06-D3(BJ)": 5.7, "rev-vdW-DF2": 6.0, "RPBE": 5.9, "ωB97M-V": 5.2}, "spread_in_decades": 0.8}]}, {"of": "Backwards from the path's end over saddle 1.", "rates": [{"celsius": 1100, "log10_per_second": {"r²SCAN+rVV10": 10.1, "HSE06-D3(BJ)": 10.0, "rev-vdW-DF2": 10.3, "RPBE": 10.2, "ωB97M-V": 9.6}, "spread_in_decades": 0.7}, {"celsius": 1350, "log10_per_second": {"r²SCAN+rVV10": 10.5, "HSE06-D3(BJ)": 10.4, "rev-vdW-DF2": 10.6, "RPBE": 10.6, "ωB97M-V": 10.1}, "spread_in_decades": 0.5}, {"celsius": 1600, "log10_per_second": {"r²SCAN+rVV10": 10.8, "HSE06-D3(BJ)": 10.7, "rev-vdW-DF2": 10.9, "RPBE": 10.9, "ωB97M-V": 10.5}, "spread_in_decades": 0.4}]}]}, "notes": ["HSE06-D3(BJ)'s values are less sure, since the program warned of the surface before the step (dispersion reference change)."], "states": {"about": "All of these are r²SCAN+rVV10's, unless a key names another method. An atom's number is its place in the cell, and a bonded neighbour is any atom within about 1.3 times the sum of the covalent radii, which at a saddle can be a mere contact. Energies count from the surface before the step, with any arriving gas far away. An imaginary wavenumber is from DFT's curvature along a direction that the optimiser's model gave, so its size is a lower limit. Atoms' moments are Hirshfeld's. A slab's gap and edges are those of the whole thin slab at its k-points, surface states and underside included, so they aren't the material's own. Those points omit Γ, so they can overstate even the slab's gap, and serve only to compare states. The dipole is the whole cell's, and is positive where its positive end is on top.", "in_order": [{"state": "the surface before the step", "is": "a minimum", "energy_eV": 0.0, "bonded_neighbours_Å": {"Ga113": "N15 2.07, Al3 2.85, Al19 3.13, Al20 3.13", "Al3": "N7 1.80, N24 1.92, N23 1.92, Ga113 2.85"}, "bader_charges_e": {"Ga113": 0.19, "Al3": 2.15}, "moments_muB": {"cell": 1.0, "Ga113": 0.48, "Al3": 0.26}, "gap_eV": {"r²SCAN+rVV10": 1.44, "HSE06-D3(BJ)": 1.77}, "band_edges_from_the_vacuum_eV": {"r²SCAN+rVV10": {"highest_filled": -4.25, "lowest_empty": -2.81}, "HSE06-D3(BJ)": {"highest_filled": -4.38, "lowest_empty": -2.62}}, "dipole_e_Å": 0.82}, {"state": "the path's start", "is": "a minimum", "energy_eV": 0.0}, {"state": "saddle 1", "is": "a saddle", "energy_eV": 2.41, "imaginary_wavenumber_per_cm": 81, "bonded_neighbours_Å": {"Ga113": "N15 2.02, N23 2.09, Al3 2.42", "Al3": "N7 1.79, N24 2.29, Ga113 2.42"}, "bader_charges_e": {"Ga113": 0.5, "Al3": 1.69}, "moments_muB": {"cell": 1.0, "Al3": 0.4, "Al4": 0.14, "Ga113": 0.13, "N8": 0.11}, "gap_eV": {"r²SCAN+rVV10": 1.37, "HSE06-D3(BJ)": 1.62}, "dipole_e_Å": 0.94, "other_bonds_since_the_reactants": "N23–Ga113 formed, and Al3–N23 parted"}, {"state": "intermediate 1", "is": "a minimum", "energy_eV": 1.8, "other_bonds_since_the_reactants": "N23–Ga113 and N24–Ga113 formed, and Al3–N23 and Al3–N24 parted"}, {"state": "saddle 2", "is": "a saddle", "energy_eV": 1.85, "imaginary_wavenumber_per_cm": 60, "bonded_neighbours_Å": {"Ga113": "N23 1.96, N24 1.96, Al3 2.56", "Al3": "N7 1.82, Ga113 2.56, Al28 2.72"}, "bader_charges_e": {"Ga113": 0.61, "Al3": 1.33}, "moments_muB": {"cell": 1.0, "Al3": 0.62, "Ga113": 0.15}, "gap_eV": {"r²SCAN+rVV10": 1.58, "HSE06-D3(BJ)": 1.87}, "dipole_e_Å": 0.95, "other_bonds_since_the_reactants": "N7–Al11, N23–Ga113 and N24–Ga113 formed, and Al3–N23, Al3–N24 and N15–Ga113 parted"}, {"state": "intermediate 2", "is": "a minimum", "energy_eV": 1.83, "other_bonds_since_the_reactants": "Al3–N8, N7–Al11, N23–Ga113 and N24–Ga113 formed, and Al3–N23, Al3–N24 and N15–Ga113 parted"}, {"state": "saddle 3", "is": "a saddle", "energy_eV": 1.84, "imaginary_wavenumber_per_cm": 99, "bonded_neighbours_Å": {"Ga113": "N23 1.99, N24 2.00, Al3 2.57", "Al3": "N7 1.85, N8 2.18, Ga113 2.57"}, "bader_charges_e": {"Ga113": 0.62, "Al3": 1.41}, "moments_muB": {"cell": 1.0, "Al3": 0.61, "Ga113": 0.15}, "gap_eV": {"r²SCAN+rVV10": 1.48, "HSE06-D3(BJ)": 1.79}, "dipole_e_Å": 0.83, "other_bonds_since_the_reactants": "Al3–N8, N7–Al11, N23–Ga113 and N24–Ga113 formed, and Al3–N23, Al3–N24 and N15–Ga113 parted"}, {"state": "the path's end", "is": "a minimum", "energy_eV": 1.7, "bonded_neighbours_Å": {"Ga113": "N23 1.99, N24 1.99, N7 2.07", "Al3": "N7 1.93, N8 2.14"}, "bader_charges_e": {"Ga113": 0.89, "Al3": 1.14}, "moments_muB": {"cell": 1.0, "Al3": 0.47, "Ga113": 0.26}, "gap_eV": {"r²SCAN+rVV10": 1.32, "HSE06-D3(BJ)": 1.63}, "dipole_e_Å": 0.72, "other_bonds_since_the_reactants": "Al3–N8, N7–Ga113, N23–Ga113 and N24–Ga113 formed, and Al3–N23, Al3–N24 and N15–Ga113 parted"}]}, "structures": {"about": "Positions in Å of the reacting groups and the atoms that hold them, with the vacuum along +z. The slab is periodic in its plane, so two bonded atoms may be printed a cell apart. The minima and saddles are r²SCAN+rVV10's.", "the path's start": "Al3 7.76 2.55 13.78; N7 7.76 4.35 13.73; N8 10.86 4.34 13.72; N15 7.76 -0.64 13.76; Al19 6.18 -0.03 12.91; Al20 9.34 -0.03 12.91; N23 6.22 1.86 12.88; N24 9.30 1.86 12.88; Al28 9.30 4.91 12.96; Ga113 7.76 0.33 15.58", "saddle 1": "Al3 8.70 3.31 14.65; N7 7.86 4.68 13.86; N8 10.80 4.33 13.69; N15 7.71 -0.58 13.70; Al19 6.08 -0.14 12.80; Al20 9.35 0.01 12.90; N23 6.14 1.73 12.88; N24 9.31 1.90 12.95; Al28 9.33 5.05 12.84; Ga113 7.41 1.26 14.48", "saddle 2": "Al3 8.57 4.15 15.29; N7 7.81 5.10 13.93; N8 10.74 4.29 13.80; N15 7.77 -0.78 13.70; Al19 6.22 -0.13 12.95; Al20 9.30 -0.13 12.92; N23 6.23 1.80 12.92; N24 9.30 1.78 12.83; Al28 9.35 5.04 12.84; Ga113 7.80 2.04 14.06", "saddle 3": "Al3 8.97 4.20 15.18; N7 7.85 4.89 13.88; N8 10.69 4.28 13.84; N15 7.78 -0.77 13.69; Al19 6.23 -0.10 12.97; Al20 9.29 -0.10 12.91; N23 6.25 1.83 12.94; N24 9.30 1.79 12.80; Al28 9.32 5.02 12.77; Ga113 7.83 2.18 14.09", "the path's end": "Al3 9.11 4.21 15.23; N7 7.86 4.48 13.78; N8 10.72 4.31 13.82; N15 7.77 -0.66 13.70; Al19 6.22 -0.04 12.98; Al20 9.30 -0.04 12.92; N23 6.23 1.87 12.93; N24 9.32 1.83 12.77; Al28 9.31 4.97 12.75; Ga113 7.84 2.42 13.96"}, "run_times": ["relaxations with the learned potential PET-MAD and D3(BJ), 5 runs (113 atoms): 62 to 132 s each on 8 vCPUs (AMD EPYC).", "r²SCAN+rVV10 relaxation in our DFT code, with the learned potential PET-MAD choosing the steps, 4 runs (113 atoms): 143 to 542 s each on 16 vCPUs (AMD EPYC).", "r²SCAN+rVV10 single point in our DFT code, with a search for lower electronic states, 13 runs (113 atoms): 72 to 579 s each on 16 vCPUs (AMD EPYC, Intel Xeon).", "search for the step's paths with the learned potential PET-MAD and D3(BJ) (113 atoms): 2,557 s on 16 vCPUs (Intel Xeon).", "r²SCAN+rVV10 search for saddles and their ends in our DFT code, with the learned potential PET-MAD choosing the steps (113 atoms): 6,814 s on 16 vCPUs (Intel Xeon).", "rev-vdW-DF2 single point in our DFT code, with a search for lower electronic states, 2 runs (113 atoms): 91 to 185 s each on 16 vCPUs (AMD EPYC, Intel Xeon).", "RPBE single point in our DFT code, with a search for lower electronic states, 2 runs (113 atoms): 99 to 110 s each on 16 vCPUs (Intel Xeon, Intel Xeon 6975P-C).", "HSE06-D3(BJ) single point in our DFT code, with a search for lower electronic states, 2 runs (113 atoms): 412 to 518 s each on 16 vCPUs (Intel Xeon).", "ωB97M-V single point in our DFT code, with a search for lower electronic states, 2 runs (113 atoms): 1,633 to 4,328 s each on 16 vCPUs (AMD EPYC, Intel Xeon).", "rev-vdW-DF2 single points on 4 structures in our DFT code, with a search for lower electronic states (113 atoms): 351 s on 16 vCPUs (AMD EPYC).", "RPBE single points on 4 structures in our DFT code, with a search for lower electronic states (113 atoms): 638 s on 16 vCPUs (Intel Xeon).", "HSE06-D3(BJ) single points on 4 structures in our DFT code, with a search for lower electronic states (113 atoms): 1,740 s on 16 vCPUs (AMD EPYC).", "ωB97M-V single points on 4 structures in our DFT code, with a search for lower electronic states (113 atoms): 5,360 s on 16 vCPUs (AMD EPYC).", "r²SCAN+rVV10 single points on 4 structures in our DFT code, with a search for lower electronic states (113 atoms): 1,532 s on 16 vCPUs (AMD EPYC).", "r²SCAN+rVV10 force constants by finite differences in our DFT code, 5 runs (113 atoms): 517 to 1,505 s each on 16 vCPUs (AMD EPYC, Intel Xeon)."]}